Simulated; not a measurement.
{"formula": "RbHfF5", "space_group": "Cmce", "property": "point defect", "of": {"defect": "Hf vacancy"}, "method": {"name": "r²SCAN supercell at one k-point, searched from several starting structures in PBEsol, corrected for its size, and set against HSE06's band edges", "program": "VASP 6.6.1, with our DFT code for the band edges and the permittivity, and pydefect 0.10.1 for the correction"}, "notes": ["Charges from +2 to −4 were calculated, in a supercell of 84 atoms whose images lie 11.1 Å apart. There, at one mean-value k-point, away from Γ, VASP relaxed 83 defect structures with PBEsol, and then, with r²SCAN, the best at each charge that the defect held. A relaxation stops, often at its first step in the second functional, once it is predicted to gain under 4 meV more in the first or 8 meV in the second, and that gain is counted. One that runs out of steps may have up to 50 meV left. The size correction (after Kumagai and Oba) uses a static permittivity of 6.3 to 9.2 by axis.", "The band edges are HSE06's, by our DFT code, 9.1 eV apart. Aligned by the mean electrostatic potential, HSE06's valence-band top lies 1.06 eV below r²SCAN's, and its conduction-band bottom 0.60 eV above r²SCAN's, whose gap is 7.46 eV with the supercell's settings. These values leave out spin–orbit coupling, which narrows the ground state's gap by 0.03 eV. Unless it is said below, a deep level stays put while those edges move, so its depth changes by that edge's shift.", "Only the nearest neighbours are listed, so longer bonds may be left out.", "The remaining notes are on the crystal's structure and ground state.", "The gap of a halide in r²SCAN is typically 25 to 35% too narrow, by our tests."], "caution": "Some of these results are doubtful; see the notes after them.", "structure": {"cell": {"a": 13.326, "b": 7.921, "c": 7.917}, "sites": [["Rb", "8d", 0.2033, 0, 0], ["Hf", "8f", 0, 0.1621, 0.3385], ["F", "8d", 0.4121, 0, 0], ["F", "8f", 0, 0.063, 0.7907], ["F", "8f", 0, 0.2096, 0.0643], ["F", "16g", 0.1443, 0.2142, 0.2895]], "relaxed_in": "r²SCAN", "starting_structure": "a measured one from the Crystallography Open Database"}, "values": {"stable_charges": null, "transition_levels": null}, "ground_state": {"method": "r²SCAN", "program": "our DFT code", "energy_above_hull_meV_per_atom": 0, "magnetic_order": "none"}, "notes_on_the_results": {"notes": ["The defect's levels aren't settled, since at a charge of +2, 0, −1 and −2 a run didn't finish or didn't settle.", "The study goes on without counting those runs of the defect, so none of the numbers below is settled. That leaves no calculated state at a charge of −2, though one there may be stable. It may lie far lower, so any formation energy below may be far too high, and any charge beyond those that were calculated is a guess. As the Fermi level rises through the gap, the defect's charge goes from +1 to −1, then −3, then −4. (+1/−1) lies 1.62 eV above the valence-band top and 7.49 eV below the conduction-band bottom. It takes more than one electron at once (negative U), and there the charge 0 lies 0.39 eV higher. (−1/−3) isn't settled: at a charge of −2, a state that holds its hole may be missing. Whatever that state's energy, the charges −1 and −3 cross 3.43 eV above the valence-band top and 5.68 eV below the conduction-band bottom. The charge of −1 may not be stable at all, since the state at a charge of −2 may lie lower. (−3/−4) lies 4.71 eV above the valence-band top and 4.40 eV below the conduction-band bottom.", "At a charge of −4, its 8 nearest F (at first 2.00 to 2.21 Å away) move by 0.2 to 0.8 Å outwards. At a charge of −3, with one unpaired electron and 83% of the atoms' spin on two F, one F atom nearby moves 1.0 Å away from the site, and then has 2 F at 2.36 to 2.87 Å and 3 Rb at 2.67 to 2.83 Å, while one other F atom moves 1.0 Å away from the site. At a charge of −1, with one unpaired electron and 88% of the atoms' spin on two F, one F atom nearby moves 2.3 Å, and then has 1 Hf at 1.98 Å, 1 F at 2.03 Å and 1 Rb at 2.77 Å, while one other F atom moves 1.6 Å, and two F have formed a bond of 1.48 Å. At a charge of +1, with one unpaired electron and 70% of the atoms' spin on four F, one F atom nearby moves 1.9 Å, into the empty site, and then has 1 F at 1.47 Å, while one other F atom moves 1.1 Å away from the site.", "Formation energy, not settled: 2.05 eV with the Fermi level in mid-gap (5.61 eV at the valence-band top and −16.03 eV at the conduction-band bottom), under the conditions of growth that favour the defect most, with a chemical potential, counted from the element at 0 K, of −16.36 eV for Hf, in equilibrium with F₂ gas at 1000 K and 1 bar and solid Rb₂HfF₆ from the Materials Project. Under the conditions that favour it least, it costs 16.36 eV more. Where the energy is below zero, the defect would form until it had moved the Fermi level.", "At a charge of −4 the defect can capture a hole from the valence-band top, which frees 4.71 eV. Its luminescence isn't settled, since its levels aren't, so these numbers are only for information. The atoms then move, by 6.1 amu^½ Å in mass-weighted distance, and give 1.02 eV to phonons, so the emission peaks at 3.69 eV. Of that relaxation, 0.64 eV is the correction for the cell's size, mostly for the ions' polarisation beyond it. The motion and its forces are only those within the cell. By the forces that set off that motion, the phonons' mean energy is 33 meV, and so the Huang–Rhys factor is 31. That makes the band 0.43 eV wide at half its height in the cold, and 0.57 eV at 300 K. The two states' parabolas cross 3.4 eV up, which is the classical barrier to capture without light. Any error in HSE06's gap passes into these energies.", "At a charge of +2, 0, −1 and −2 at least one starting structure didn't settle, or rearranged the whole cell, and is left out. At a charge of −2 or above, the vacancy's holes can bond the anions around it in many ways. So further starting structures brought those anions together, or moved one towards the empty site. The most promising new structures, if any, were also relaxed in r²SCAN, and count where it finds them clearly lower. A still lower one isn't ruled out.", "The remaining notes are on the crystal's structure and ground state.", "The crystal's relaxation began in space group P2_1/c with 28 atoms in the primitive cell, and ended within 0.03 Å of the higher symmetry of space group Cmce."], "on_the_method": {"known_error": "This sort of defect wasn't checked systematically, but donors' levels deeper than 0.1 eV were 0.4 eV from measured ones on average, and anion vacancies' 0.6 eV; formation energies were 0.5 eV off for Schottky and Frenkel pairs, nearly all in halides, and a like calculation of neutral oxygen vacancies was 0.8 eV off."}}, "run_times": {"this_property": ["Our DFT code, r²SCAN single point (28 atoms, 3×3×3 k-mesh): 22 s on 4 vCPUs (Intel Xeon).", "Our DFT code, r²SCAN single point (28 atoms, 90 k-points): 8 s on 16 vCPUs (AMD EPYC).", "Our DFT code, HSE06 single point with band energies (28 atoms, 20 k-points, bands at 3 k-points): 3.7 min on 16 vCPUs (AMD EPYC).", "Our DFT code, r²SCAN single point with band energies (28 atoms, 48 k-points, bands at 4 k-points): 14 s on 16 vCPUs (Intel Xeon).", "Our DFT code, r²SCAN DFPT Γ-point phonons, permittivity and Born charges with their ground state (28 atoms, 3×3×3 k-mesh, further k-points of its own for the field's response): 77 s on 16 vCPUs (AMD EPYC).", "pydefect, finite-size charge corrections, 50 runs: 1 to 4 s each on 4 vCPUs, summing to 1.9 min.", "Its runs, timed or not, include those on the perfect crystal, and any on an element, but not those behind its hull of competing phases."]}}